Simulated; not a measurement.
{"formula": "C6H8N10", "space_group": "P2_1/c", "property": "band gap under pressure", "method": {"name": "r²SCAN+rVV10, from cells of slightly less and more volume with the shape and atoms relaxed, at 0 K", "program": "dft", "known_error": "In our tests of r²SCAN on nine mostly stiff crystals without moments, the gap's dE/d ln V was on average 1.0 eV from the measured one and its dE/dP 7 meV per GPa, though a soft crystal's error per GPa can be many times that."}, "notes": ["Its molecules, chains or layers are only weakly bound to one another, so the modulus, and any slope per GPa, is rough.", "The remaining notes are on the crystal's structure and ground state.", "In a crystal of molecules, the gap in r²SCAN+rVV10 was typically 35 to 45% narrower than by G₀W₀ in our tests."], "structure": {"cell": {"a": 5.88, "b": 7.877, "c": 10.015, "beta": 103.52}, "sites": [["C", "4e", 0.0903, 0.0689, 0.0152], ["C", "4e", 0.2089, 0.1697, 0.4727], ["C", "4e", 0.4224, 0.1736, 0.1487], ["H", "4e", 0.0572, 0.0267, 0.3098], ["H", "4e", 0.3165, 0.5543, 0.9091], ["H", "4e", 0.2901, 0.7469, 0.7039], ["H", "4e", 0.3884, 0.546, 0.1899], ["N", "4e", 0.0487, 0.2058, 0.936], ["N", "4e", 0.1772, 0.0261, 0.4], ["N", "4e", 0.273, 0.0409, 0.1186], ["N", "4e", 0.3948, 0.1781, 0.5804], ["N", "4e", 0.3919, 0.6534, 0.2465]], "relaxed_in": "r²SCAN+rVV10", "starting_structure": "a measured one from the Crystallography Open Database"}, "values": {"gap_slope_with_pressure_meV_per_GPa": -240, "gap_slope_with_log_volume_eV": 2.0, "least_direct_gap_slope_with_log_volume_eV": 2.99, "hydrostatic_bulk_modulus_GPa": 8.4}, "ground_state": {"method": "r²SCAN+rVV10", "program": "dft", "energy_above_hull_meV_per_atom": 41, "band_gap_eV": 2.97, "magnetic_order": "none"}, "notes_on_the_results": {"notes": ["With 2% less and more volume (steps of 0.02 in ln V), and the shape and atoms relaxed, the pressure changes by +0.18 and −0.16 GPa, which is a bulk modulus of 8.4 GPa. Each 1% of volume changes a by 0.34%, b by −0.20% and c by 1.02%, and the angles too.", "The r²SCAN+rVV10 gap changes by −44 meV when squeezed and by +36 meV when stretched, so dE/d ln V is 2.00 eV and dE/dP is −239.5 meV per GPa.", "The least direct gap changes by −62 meV when squeezed and by +58 meV when stretched, so its dE/d ln V is 2.99 eV and its dE/dP is −357.1 meV per GPa.", "The remaining notes are on the crystal's structure and ground state.", "Its volume ends 5% smaller than in the measured structure from which it began. The calculation leaves out thermal and zero-point expansion."]}, "run_times": {"this_property": ["r²SCAN+rVV10 relaxation in a fixed cell, 9 runs (48 atoms, 90 k-points): from 26 s (1 step) to 70 s (7 steps) on 16 vCPUs (Intel Xeon), summing to 6.2 min.", "r²SCAN+rVV10 single point with band energies, 3 runs (48 atoms, 24 k-points, bands at 31 k-points): 9 to 14 s each on 16 vCPUs (Intel Xeon), summing to 34 s.", "Together these used 1.8 vCPU-hours."]}}